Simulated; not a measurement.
{"formula": "La4ScZn5", "space_group": "P4/mmm", "property": "plasma frequency and Fermi velocity", "method": {"name": "r²SCAN", "program": "The DFT code and BoltzTraP2 26.3.1", "known_error": "In our tests on 28 metals, its plasma frequencies missed the measured ones by 13% in the median and were mostly too high, most of all in the magnets Fe and FeSn, at 1.7 and 2.6 times the measured."}, "notes": ["BoltzTraP2 interpolated the bands from 240 irreducible k-points. The sums over the Fermi surface are at 300 K, without spin–orbit coupling. The plasma frequency is Drude's, unscreened. All electrons are taken to have one mean free path λ, which isn't calculated. Correlations that make electrons heavier are left out.", "These are the figures of the magnetic order that is given, and can change much with that order."], "caution": "The crystal's structure or ground state is in some doubt; see the notes after the results.", "structure": {"cell": {"a": 3.64, "c": 18.639}, "sites": [["La", "2g", 0, 0, 0.187], ["La", "2g", 0, 0, 0.3957], ["Sc", "1a", 0, 0, 0], ["Zn", "1d", 0.5, 0.5, 0.5], ["Zn", "2h", 0.5, 0.5, 0.0752], ["Zn", "2h", 0.5, 0.5, 0.2927]], "relaxed_in": "r²SCAN", "starting_structure": "a calculated one from the Alexandria database"}, "values": {"plasma_frequency_eV": 3.19, "rms_fermi_velocity_1e5_m_per_s": 3.09, "resistivity_times_mean_free_path_1e-16_ohm_m2": 18.1, "lowest_plasma_frequency_eV": 1.68, "highest_plasma_frequency_eV": 3.73, "resistivity_times_mean_free_path_along_best_axis_1e-16_ohm_m2": 13.7, "resistivity_times_mean_free_path_along_worst_axis_1e-16_ohm_m2": 50.5, "spin_polarisation_of_current_percent": -12}, "ground_state": {"method": "r²SCAN", "program": "dft", "energy_above_hull_meV_per_atom": 28, "magnetic_order": "ferromagnetic", "kind_of_order_is_decided_in_this_method": false}, "notes_on_the_results": {"notes": ["The plasma frequency is 3.73 eV in the ab plane and 1.68 along c, with a root mean square of 3.19.", "The resistivity times λ is 13.7 × 10⁻¹⁶ Ω m² in the ab plane and 50.5 along c, with a harmonic mean of 18.1.", "The mean plasma frequency is 2.11 eV for the majority spin and 2.39 eV for the minority spin, which add in squares. In these sums the two spins have 0.52 and 0.48 states per eV and atom, with root-mean-square velocities of 2.84 and 3.35 × 10⁵ m/s. With one relaxation time, the current's spin polarisation is 12%, in favour of the minority spin.", "The remaining notes are on the crystal's structure and ground state.", "The magnetic order is undecided, since the lowest states are too close to rank with confidence. DFT often gives a metal weak moments that the real one lacks, so this one's may not be real."]}, "run_times": {"this_property": ["r²SCAN single point with band energies, 5 runs (10 atoms, 392 k-points, spin-polarised): from 69 s (bands at 108 k-points) to 2.0 min (bands at 320 k-points) on 16 vCPUs (AMD EPYC), summing to 8.0 min.", "BoltzTraP2, band interpolation and Boltzmann transport, 3 runs (10 atoms, 21 bands): from 8 s (108 irreducible k-points) to 9 s (240 irreducible k-points) on 4 vCPUs (AMD EPYC), summing to 26 s.", "Together these used 2.2 vCPU-hours."]}}